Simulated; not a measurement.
{"formula": "Ba2Ti6O13", "space_group": "C2/m", "property": "altermagnetism and spin splitting", "method": {"name": "r²SCAN+U (U = 1.4 eV on Ti)", "program": "dft", "known_error": "Its classing of a given order agreed with a second analysis for all 137 antiferromagnets in our tests, so it is as sure as the calculated order and structure."}, "notes": ["The remaining notes are on the crystal's structure and ground state.", "A non-collinear magnetic order, of which none was calculated, may be lower.", "r²SCAN+U can choose the wrong magnetic order, or give one to a crystal that really has none.", "A U can give moments to a compound with one d electron that really has none, as it does the metal SrVO₃, and VO₂, whose ions really pair."], "caution": "The crystal's structure or ground state is in some doubt; see the notes after the results.", "structure": {"cell": {"a": 15.177, "b": 3.954, "c": 9.086, "beta": 98.39}, "sites": [["Ba", "4i", 0.4491, 0, 0.2246], ["Ti", "4i", 0.1206, 0, 0.0991], ["Ti", "4i", 0.1688, 0, 0.4435], ["Ti", "4i", 0.2472, 0, 0.7787], ["O", "2a", 0, 0, 0], ["O", "4i", 0.0709, 0, 0.3011], ["O", "4i", 0.13, 0, 0.6202], ["O", "4i", 0.1697, 0, 0.9201], ["O", "4i", 0.2357, 0, 0.2461], ["O", "4i", 0.2996, 0, 0.57], ["O", "4i", 0.3754, 0, 0.8896]], "relaxed_in": "r²SCAN+U (U = 1.4 eV on Ti)", "starting_structure": "a calculated one from the Materials Project"}, "values": {"is_altermagnet": false, "largest_spin_moment_within_a_sphere_μB": 0.48}, "ground_state": {"method": "r²SCAN+U", "program": "dft", "energy_above_hull_meV_per_atom": 0, "magnetic_order": "antiferromagnetic"}, "notes_on_the_results": {"notes": ["In the calculated order, spins are opposed in all of the Ti3–Ti3 pairs at 3.95 Å and in half at 4.47 Å. An element's sites are numbered as they come in the structure. The real crystal's pattern can be another.", "It isn't an altermagnet, since a translation takes one spin's atoms to the other's, which makes the two spins' bands the same at every k-point. None of the orders that were searched is one.", "The remaining notes are on the crystal's structure and ground state.", "One compound that might be among its lowest competing phases, BaTi₇O₁₄ (from the Materials Project, space group P-1, with 88 atoms in its primitive cell), went uncalculated, so the energy above the hull may be too low."]}}